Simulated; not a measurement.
{"formula": "Nb3VTe8", "space_group": "P-6m2", "property": "relaxed structure and formation energy", "method": {"name": "r²SCAN+rVV10", "program": "dft", "known_error": "On layered crystals in our tests, it missed measured formation enthalpies by 0.08 eV per atom and volumes by 1.9% on average. Its competing phases and elements may have used any of our builds. Put on one zero, their energies agreed within 0.13 meV per atom in nine of ten, but about one magnetic run in fifty ended in another state."}, "notes": ["A learned potential took the relaxation's first steps, and DFT finished it. No distortion of lower symmetry was looked for, except any that an order of spins or orbitals brings, so the crystal may be unstable against one.", "The values with spin–orbit coupling rest on a further run, with no atom moved and the spins started along c. All the others leave it out.", "The hull is built from a list of measured and predicted phases of these elements, in the same method. Most of those were relaxed by a learned potential and then loosely by DFT, which in a few left the potential's cell as it was.", "In our tests the cohesive energies of 22 transition metals missed by 0.4 eV per atom on average, and a compound carries its elements' errors in proportion.", "The states at the Fermi level are averaged over about 0.1 eV.", "A label such as Nb1 counts that element's sites, in the structure's order.", "The formation energy is relative to bcc Nb, bcc V and trigonal Te.", "Our list of phases has no other structure of this formula, so none was compared.", "r²SCAN+rVV10 can give a metal moments that are too large, or that the real one lacks, and can choose the wrong order."], "caution": "Some of these results are doubtful; see the notes after them.", "values": {"formation_energy_eV_per_atom": -0.509, "energy_above_hull_meV_per_atom": 38, "cohesive_energy_eV_per_atom": 4.28, "band_gap_eV": 0.0, "states_at_fermi_level_per_eV_per_atom": 0.41, "unenhanced_sommerfeld_coefficient_mJ_per_K2_per_mol_of_atoms": 0.98, "density_g_per_cm3": 6.91, "volume_Å3_per_atom": 27.06, "magnetic_order": "ferromagnetic", "kind_of_order_is_decided_in_this_method": false, "net_moment_μB_per_formula_unit": 3.67, "formation_energy_with_spin_orbit_eV_per_atom": -0.504, "band_gap_with_spin_orbit_eV": 0.0, "states_at_fermi_level_with_spin_orbit_per_eV_per_atom": 0.49, "dimensions_of_bonding": 2, "is_polar": false, "nearest_neighbours_Å": {"V–Te": 2.72, "Nb–Te": 2.8}, "neighbours": {"Nb1 and Nb2": "6 Te at 2.80 to 2.81 Å [NbTe₆ trigonal prism]", "V": "6 Te at 2.72 Å [VTe₆ trigonal prism]", "Te1": "3 V at 2.72 Å", "Te2, Te3 and Te4": "3 Nb at 2.80 to 2.81 Å"}, "shortest_distances_of_other_pairs_Å": {"Nb–Nb": 3.7, "V–V": 3.7}, "lowest_mixture_of_other_formulas": [{"formula": "NbTe2", "space_group": "C2/m", "share_of_atoms": 0.75, "formation_energy_eV_per_atom": -0.547, "structure_is_from": "the Materials Project"}, {"formula": "VTe2", "space_group": "Pa-3", "share_of_atoms": 0.25, "formation_energy_eV_per_atom": -0.547, "structure_is_by_analogy": true}], "energy_above_that_mixture_meV_per_atom": 38}, "structure": {"cell": {"a": 3.699, "c": 27.41}, "sites": [["Nb", "1a", 0, 0, 0], ["Nb", "2h", "1/3", "2/3", 0.2543], ["V", "1d", "1/3", "2/3", 0.5], ["Te", "2g", 0, 0, 0.4384], ["Te", "2h", "1/3", "2/3", 0.0665], ["Te", "2i", "2/3", "1/3", 0.1875], ["Te", "2i", "2/3", "1/3", 0.3204]], "relaxed_in": "r²SCAN+rVV10", "before_relaxation": {"source": "a calculated one, made by putting other elements into a structure from the Materials Project or the Crystallography Open Database and relaxing it with the learned potential PET-OMat", "space_group": "P-6m2", "cell": {"a": 3.667, "c": 28.027}, "sites": [["Nb", "1a", 0, 0, 0], ["Nb", "2h", "1/3", "2/3", 0.2553], ["V", "1d", "1/3", "2/3", 0.5], ["Te", "2g", 0, 0, 0.4387], ["Te", "2h", "1/3", "2/3", 0.0664], ["Te", "2i", "2/3", "1/3", 0.1888], ["Te", "2i", "2/3", "1/3", 0.3214]]}}, "notes_on_the_results": {"notes": ["Through its 6 Te, each Nb shares edges with 6 Nb. Through its 6 Te, V shares edges with 6 V.", "The strongest bonds, judged by their lengths, form layers, and the shortest contact between those is Te–Te at 3.88 Å.", "The magnetic order is undecided, since the lowest states are too close to rank with confidence."]}, "run_times": {"relaxation_and_ground_state": ["r²SCAN+rVV10 single point, 2 runs (12 atoms): 17 s (200 k-points, light settings) and 22 s (49 k-points, spin-polarised) on 4 vCPUs (AMD EPYC).", "r²SCAN+rVV10 single point, 10 runs (spin-polarised, light settings): from 12 s (12 atoms, 200 k-points) to 88 s (24 atoms, 100 k-points) on 16 vCPUs (AMD EPYC), summing to 6.8 min.", "r²SCAN+rVV10 relaxation, 4 runs (spin-polarised): from 36 s (12 atoms, 338 k-points, 4 steps) to 66 s (24 atoms, 169 k-points, 5 steps) on 16 vCPUs, summing to 3.3 min.", "r²SCAN+rVV10 single point with band energies (12 atoms, 338 k-points, bands at 88 k-points, spin-polarised): 38 s on 16 vCPUs (AMD EPYC).", "r²SCAN+rVV10 single point with density of states (12 atoms, 128 k-points, 1,024-point k-mesh for the density of states, spin-polarised): 34 s on 16 vCPUs (AMD EPYC).", "r²SCAN+rVV10+SOC single point with density of states (12 atoms, 128 k-points, 1,024-point k-mesh for the density of states): 1.8 min on 16 vCPUs (AMD EPYC).", "Together these used 3.5 vCPU-hours."]}}